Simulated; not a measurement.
{"formula": "Li2CaGeO4", "space_group": "I-42m", "property": "second-order optical susceptibility", "method": {"name": "r²SCAN perturbation theory to third order, for the electrons at low frequency with the ions held", "program": "The DFT code, with our own scripts for the figures over directions", "known_error": "In our tests on 17 crystals with gaps over 1.5 eV in r²SCAN, a main entry was typically 15% from the one measured with infrared light and at worst 3 times it, in NaNO₂, and small entries were far rougher."}, "notes": ["The response has local fields but no excitons, and keeps r²SCAN's own gap, which is about 5.1 eV on its k-mesh, though a mesh can miss the band edges.", "d is half of χ⁽²⁾, in Voigt's notation with x, y and z along a, b and c. Symmetry, and Kleinman's at low frequency, gives the entries that aren't listed, and all change sign in the inverted crystal.", "A powder's d is Kurtz and Perry's root mean square over orientations, which ignores phase matching. The largest d is a size, without its sign.", "Miller's ratio is the powder's d over the cube of the mean linear susceptibility.", "The remaining notes are on the crystal's structure and ground state.", "The gap in r²SCAN is typically 20 to 30% too narrow, by our tests."], "structure": {"cell": {"a": 5.124, "c": 6.583}, "sites": [["Li", "4d", 0, 0.5, 0.25], ["Ca", "2a", 0, 0, 0], ["Ge", "2b", 0, 0, 0.5], ["O", "8i", 0.2019, 0.2019, 0.3508]], "relaxed_in": "r²SCAN", "starting_structure": "a measured one from the Crystallography Open Database"}, "values": {"powder_d_pm_per_V": 0.65, "largest_d_with_pump_and_harmonic_polarised_alike_pm_per_V": 0.88, "light_polarised_for_that_d": "at θ = 55° from z and φ = 45° from x", "d_pm_per_V": {"d14": -0.77}, "refractive_indices_for_light_polarised": {"across c": 1.764, "along c": 1.775}, "miller_ratio_pm_per_V": 0.068}, "ground_state": {"method": "r²SCAN", "program": "dft", "energy_above_hull_meV_per_atom": 0, "magnetic_order": "none"}, "run_times": {"this_property": ["r²SCAN DFPT Raman tensors and χ⁽²⁾ with their ground state (8 atoms, 4×4×4 k-mesh, further k-points of its own for the field's response): 14 s on 16 vCPUs (AMD EPYC)."]}}